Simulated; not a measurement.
{"series": "CCHC(CHC)CHC*, on the clean faces of conductors", "what_changes": "the face", "about": "These values are gathered from the members' own records, and the series may have further members that aren't given here. A pair of members is compared in the methods that have both. The methods disagree on it if two put it in opposite orders, each by more than any stated margin, and it's otherwise too close to tell if one is within that margin. Signs are counted likewise. A percentage is null where the mean size is within the margin. Agreement between methods doesn't show that they're right.", "quantities": [{"quantity": "the energy of 7 CH4(g) → CCHC(CHC)CHC* + 12.5 H2(g), in eV", "methods_and_checks": ["Plane-wave PAW DFT. rev-vdW-DF2 made the structures and vibrations, from starts that learned potentials proposed, and r²SCAN+rVV10, optB88-vdW and RPBE are single points on those structures. optB88-vdW is close kin to rev-vdW-DF2, so their agreement shows little, and RPBE has no dispersion, so it binds large fragments too weakly. A star marks what is adsorbed. Each fragment is alone in its cell on a clean face, where a film that grows is crowded and rough. Energies are electronic, with no zero-point energy unless they say so. Against 9 binding energies of H, O and small molecules on Ru, Rh and Ir, derived from measurements, the mean absolute error was 0.33 eV (29% of the mean size) in rev-vdW-DF2, 0.49 (43%) in r²SCAN+rVV10, 0.33 (29%) in optB88-vdW and 0.29 (25%) in RPBE. In rev-vdW-DF2, all of them were too strong. RPBE's error is mostly that of NH₃ and two alkanes, which it binds too weakly or not at all. In rev-vdW-DF2, 7 differences between them of over 0.2 eV (0.61 on average) were 25% off, and 100% had the right sign. So rev-vdW-DF2 missed our pass mark (0.2 eV and 25%, with differences under 50% off and 85% right in sign). Trends between faces are barely tested. No measured case had a halogen, a precursor or a large ligand, or was on Mo or a compound."], "members": [{"member": "Co(0001)", "note": "It changes the cell's moment by -6.0 μB in rev-vdW-DF2, but by -2.5 in r²SCAN+rVV10, so their magnetic states may differ.", "rev-vdW-DF2": 8.27, "r²SCAN+rVV10": 10.12, "optB88-vdW": 8.5, "RPBE": 11.16}, {"member": "Ni(111)", "rev-vdW-DF2": 8.57, "r²SCAN+rVV10": 9.72, "optB88-vdW": 8.76, "RPBE": 11.25}], "agreement": {"margin": 0.05, "all methods but RPBE": {"on_each_member's_sign": {"agree": 2, "disagree": 0}, "on_each_pair's_order": {"agree": 0, "disagree": 1}}, "all methods": {"on_each_member's_sign": {"agree": 2, "disagree": 0}, "on_each_pair's_order": {"agree": 0, "disagree": 1}}, "r²SCAN+rVV10 against rev-vdW-DF2": {"on_each_member's_sign": {"agree": 2, "disagree": 0}, "on_each_pair's_order": {"agree": 0, "disagree": 1}, "mean_difference": 1.5, "mean_absolute_difference_as_percent_of_the_mean_size": 17.8, "mean_absolute_difference_in_changes_between_members_as_percent_of_their_mean_size": 233.3}, "optB88-vdW against rev-vdW-DF2": {"on_each_member's_sign": {"agree": 2, "disagree": 0}, "on_each_pair's_order": {"agree": 1, "disagree": 0}, "mean_difference": 0.21, "mean_absolute_difference_as_percent_of_the_mean_size": 2.5, "mean_absolute_difference_in_changes_between_members_as_percent_of_their_mean_size": 13.3}, "RPBE against rev-vdW-DF2": {"on_each_member's_sign": {"agree": 2, "disagree": 0}, "on_each_pair's_order": {"agree": 1, "disagree": 0}, "mean_difference": 2.79, "mean_absolute_difference_as_percent_of_the_mean_size": 33.1, "mean_absolute_difference_in_changes_between_members_as_percent_of_their_mean_size": 70.0}}}]}